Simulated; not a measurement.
{"formula": "Sr4PbO6", "space_group": "R-3c", "property": "effective masses", "method": {"name": "r²SCAN without spin–orbit coupling or phonons, as the bare bands' conductivity masses, averaged over each edge's carriers at 300 K", "program": "The DFT code and BoltzTraP2 26.3.1", "known_error": "We have no test on bands as narrow as its holes', whose masses depend strongly on the functional, and whose real carriers often hop as small polarons, while in our tests the electrons' masses of 12 semiconductors were 8% off HSE06's."}, "notes": ["A carrier's mass is the harmonic mean over directions.", "The distance to the next band is the least at one k-point, among the states within 0.1 eV of the edge.", "Coordinates of k are in the reciprocal axes of the conventional cell.", "The remaining notes are on the crystal's structure and ground state.", "The gap in r²SCAN is typically 20 to 30% too narrow, by our tests."], "structure": {"cell": {"a": 10.036, "c": 12.142}, "sites": [["Sr", "6a", 0, 0, 0.25], ["Sr", "18e", 0.3586, 0, 0.25], ["Pb", "6b", 0, 0, 0], ["O", "36f", 0.0304, 0.1912, 0.3944]], "relaxed_in": "r²SCAN", "starting_structure": "a calculated one from the Alexandria database"}, "values": {"electron_mass_mₑ": 0.43, "electron_masses_by_direction_mₑ": {"in the ab plane": 0.42, "along c": 0.44}, "electron_density_of_states_mass_mₑ": 0.42, "effective_density_of_conduction_states_at_300_K_per_cm3": 6.7e+18, "conduction_bottom_at": "Γ", "distance_to_the_next_conduction_band_eV": 0.93, "hole_mass_mₑ": 5.3, "hole_masses_by_direction_mₑ": {"in the ab plane": 5.5, "along c": 5.0}, "hole_density_of_states_mass_mₑ": 18, "effective_density_of_valence_states_at_300_K_per_cm3": 1.9e+21, "valence_top_at": "zone-boundary point k = (0.5, 0.5, 0)", "distance_to_the_next_valence_band_eV": 0.0}, "ground_state": {"method": "r²SCAN", "program": "dft", "energy_above_hull_meV_per_atom": 36, "magnetic_order": "none"}, "run_times": {"this_property": ["r²SCAN single point with band energies, 6 runs (22 atoms, 32 k-points): from 5 s (bands at 26 k-points) to 44 s (bands at 320 k-points) on 16 vCPUs (Intel Xeon), summing to 2.6 min.", "BoltzTraP2, band interpolation and Boltzmann transport (22 atoms, 11 bands, 482 irreducible k-points): 24 s on 4 vCPUs (AMD EPYC).", "Together these used 43 vCPU-minutes."]}}